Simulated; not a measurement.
{"formula": "Ni2ZnGa2", "space_group": "P4/mbm", "property": "relaxed structure and formation energy", "method": {"name": "r²SCAN", "program": "dft", "known_error": "On alloys and other crystals with few anions or none in our tests, it missed measured formation enthalpies by 0.05 eV per atom and volumes by 1.5% on average. Its competing phases and elements may have used any of our builds. Put on one zero, their energies agreed within 0.13 meV per atom in nine of ten, but about one magnetic run in fifty ended in another state."}, "notes": ["A learned potential took the relaxation's first steps, and DFT finished it. No distortion of lower symmetry was looked for, except any that an order of spins or orbitals brings, so the crystal may be unstable against one.", "The hull is built from a list of measured and predicted phases of these elements, in the same method. Most of those were relaxed by a learned potential and then loosely by DFT, which in a few left the potential's cell as it was.", "In our tests the cohesive energies of 22 transition metals missed by 0.4 eV per atom on average, and a compound carries its elements' errors in proportion.", "The states at the Fermi level are averaged over about 0.1 eV.", "The formation energy is relative to ferromagnetic fcc Ni, hcp Zn and α-Ga."], "caution": "Some of these results are doubtful; see the notes after them.", "values": {"formation_energy_eV_per_atom": -0.274, "energy_above_hull_meV_per_atom": 100, "cohesive_energy_eV_per_atom": 3.57, "band_gap_eV": 0.0, "states_at_fermi_level_per_eV_per_atom": 0.21, "unenhanced_sommerfeld_coefficient_mJ_per_K2_per_mol_of_atoms": 0.49, "density_g_per_cm3": 8.29, "volume_Å3_per_atom": 12.9, "magnetic_order": "none", "dimensions_of_bonding": 3, "is_polar": false, "nearest_neighbours_Å": {"Ni–Ga": 2.4, "Ni–Zn": 2.52}, "neighbours": {"Ni": "6 Ga (2 at 2.40 and 4 at 2.46 Å), 2 Zn at 2.52 Å and 1 Ni at 2.72 Å", "Zn": "4 Ni at 2.52 Å, 8 Ga at 2.91 Å and 2 Zn at 2.98 Å", "Ga": "6 Ni (2 at 2.40 and 4 at 2.46 Å), 1 Ga at 2.83 Å and 4 Zn at 2.91 Å"}, "lowest_mixture_of_other_formulas": [{"formula": "Ni3ZnGa3", "space_group": "Ia-3d", "share_of_atoms": 0.732, "formation_energy_eV_per_atom": -0.393, "structure_is_from": "the Materials Project"}, {"formula": "Ni2Ga3", "space_group": "P-3m1", "share_of_atoms": 0.144, "formation_energy_eV_per_atom": -0.426, "structure_is_from": "the Materials Project"}, {"formula": "Ni16Zn53", "space_group": "Cmce", "share_of_atoms": 0.124, "formation_energy_eV_per_atom": -0.201, "structure_is_from": "the Materials Project"}], "energy_above_that_mixture_meV_per_atom": 100}, "structure": {"cell": {"a": 6.583, "c": 2.977}, "sites": [["Ni", "4g", 0.146, 0.646, 0], ["Zn", "2a", 0, 0, 0], ["Ga", "4h", 0.348, 0.848, 0.5]], "relaxed_in": "r²SCAN", "before_relaxation": {"source": "a calculated one from the Alexandria database", "space_group": "P4/mbm", "cell": {"a": 6.695, "c": 2.999}, "sites": [["Ni", "4g", 0.145, 0.645, 0], ["Zn", "2a", 0, 0, 0], ["Ga", "4h", 0.3471, 0.8471, 0.5]]}}, "notes_on_the_results": {"notes": ["Another structure of this formula, one from Alexandria in space group P-3m1, lies 71 meV per atom below the crystal. That structure has a formation energy of −0.345 eV per atom and 13.5 Å³ per atom, and is listed with 5 atoms in its primitive cell. On its own mesh of k-points, that structure's gap is zero in r²SCAN.", "No lower state came from starting with parallel spins.", "Its electrons could fill whole bands, but these overlap the next by at least 1.55 eV."]}, "run_times": {"relaxation_and_ground_state": ["The learned potential PET-OMat, first guess at the structure, which DFT may not use (10 atoms): 9 s on 4 vCPUs (AMD EPYC).", "r²SCAN single point, 5 runs (10 atoms): from 11 s (252 k-points, light settings) to 37 s (704 k-points) on 4 vCPUs (Intel Xeon), summing to 2.0 min.", "r²SCAN relaxation (10 atoms, 300 k-points, 6 steps): 27 s on 4 vCPUs (Intel Xeon).", "r²SCAN relaxation (10 atoms, 704 k-points, 5 steps): 16 s on 16 vCPUs (Intel Xeon).", "r²SCAN single point with band energies (10 atoms, 350 k-points, bands at 178 k-points): 10 s on 16 vCPUs (Intel Xeon).", "Together these used 17 vCPU-minutes."]}}